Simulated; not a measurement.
{"formula": "Hf2Co", "space_group": "Pnma", "property": "magnetic ground state among collinear orders", "method": {"name": "r²SCAN", "program": "dft", "known_error": "On metals of V to Ni other than oxides and halides in our tests, it told rightly whether a magnet has a net moment or is an antiferromagnet in 82 of 96, made strong magnets' net moments 14% too large on average, and gave moments to 13 of 22 that have no magnetic order. Its competing phases and elements may have used any of our builds. Put on one zero, their energies agreed within 0.13 meV per atom in nine of ten, but about one magnetic run in fifty ended in another state."}, "notes": ["The values leave out spin–orbit coupling.", "r²SCAN puts the magnetic metals Cr, Fe and Co too low in energy beside many of their compounds, so one that has been made can seem unstable, most of all where that element is among its competing phases."], "values": {"magnetic_order": "none", "kind_of_order_is_decided_in_this_method": true, "net_moment_μB_per_formula_unit": 0.0}, "structure": {"cell": {"a": 6.307, "b": 4.378, "c": 7.779}, "sites": [["Hf", "4c", 0.0123, 0.25, 0.1713], ["Hf", "4c", 0.1476, 0.25, 0.5856], ["Co", "4c", 0.246, 0.25, 0.9138]], "relaxed_in": "r²SCAN", "starting_structure": "a calculated one from the Alexandria database"}, "ground_state": {"method": "r²SCAN", "program": "dft", "energy_above_hull_meV_per_atom": 51}, "notes_on_the_results": {"notes": ["No lower state came from starting with parallel or opposed spins."]}}